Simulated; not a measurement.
{"formula": "NbSbO4", "space_group": "Pna2_1", "property": "point defect", "of": {"defect": "Ti on Nb's site"}, "method": {"name": "HSE06 supercell at one k-point, with the atoms held where r²SCAN left them after a search in PBEsol, and corrected for its size", "program": "VASP 6.6.1, with our DFT code for the band gap and the permittivities, and pydefect 0.10.1 for the correction", "known_error": "Only two deep acceptors' levels were checked, which were 0.06 and 0.13 eV deeper than measured; it binds localised holes less deeply than our study in r²SCAN, by up to 2 eV in the widest gaps."}, "notes": ["Charges from +1 to −1 were calculated, in a supercell of 96 atoms whose images lie 11.1 Å apart. There, at one mean-value k-point, away from Γ, VASP relaxed ten defect structures with PBEsol, and then, with r²SCAN, the best at each charge that the defect held. A relaxation stops, often at its first step in the second functional, once it is predicted to gain under 4 meV more in the first or 8 meV in the second, and that gain is counted. One that runs out of steps may have up to 50 meV left. The size correction (after Kumagai and Oba) uses a static permittivity of 28 to 127 by axis.", "Where Ti has a partly filled d or f shell, its levels are less sure, since its structures and spins come from semilocal functionals, and a hybrid too can misplace such a shell.", "This Ti has no valence electron left to give once the defect's charge is −1, so at +1 the further holes are on the host's atoms. Only the nearest neighbours are listed, so longer bonds may be left out.", "In such a compound of Nb, HSE06's gap may be too wide as well as too narrow, and the levels' depths err with it.", "The remaining notes are on the crystal's structure and ground state.", "The gap in r²SCAN is typically 20 to 30% too narrow, by our tests."], "caution": "Some of these results are doubtful; see the notes after them.", "values": {"host_band_gap_eV": 3.73, "stable_charges": null, "transition_levels": [{"charges": "+1/-1", "above_valence_band_eV": null, "below_conduction_band_eV": null}]}, "structure": {"cell": {"a": 5.567, "b": 4.93, "c": 11.915}, "sites": [["Nb", "4a", 0.1066, 0.014, 0], ["Sb", "4a", 0.0405, 0.4521, 0.253], ["O", "4a", 0.0768, 0.7025, 0.4361], ["O", "4a", 0.138, 0.2188, 0.5373], ["O", "4a", 0.1474, 0.8343, 0.8359], ["O", "4a", 0.1729, 0.1667, 0.1462]], "relaxed_in": "r²SCAN", "starting_structure": "a measured one from the Crystallography Open Database"}, "ground_state": {"method": "r²SCAN", "program": "our DFT code", "energy_above_hull_meV_per_atom": 0, "magnetic_order": "none"}, "notes_on_the_results": {"notes": ["VASP then ran HSE06 on three of the defect's structures and on the perfect cell, with the atoms held. Those are the states that were stable in r²SCAN or might become so, with any other spin that lay lowest in PBEsol but that neither of the two could hold, and the hybrid hasn't tested any other charge. The valence-band top is the perfect cell's highest level, moved by r²SCAN's step from its k-point to the true top, and the gap of 3.7 eV is HSE06's by our DFT code. These values leave out spin–orbit coupling, which narrows the ground state's gap by 0.02 eV.", "The study in r²SCAN has these doubts. A hole traps itself beside it by 0.50 eV, and in the perfect crystal by 0.43 eV, so the defect hardly binds it, and the energy and levels at a charge of 0 aren't counted. The hybrid ran only on its structures, so a level beside a charge of 0 isn't settled here either.", "As the Fermi level rises through the gap, the defect's charge seems to go from +1 to −1. (+1/−1) isn't settled, and came out 0.61 eV above the valence-band top and 3.12 eV below the conduction-band bottom. It takes more than one electron at once (negative U), and there the charge 0 lies 0.16 eV higher.", "Counting from the valence-band top, the study from r²SCAN's energies, in the same gap, has (+1/0) at 0.41 eV; (0/−1) at 0.50 eV. That study's energy at a charge of 0 isn't plain r²SCAN's, whose self-interaction tends to spread a carrier. The trapped hole's energy is taken from its orbital, as calculated in the same structure without that carrier. Not all of that study's levels are settled.", "At a charge of −1, it has 6 O at 1.80 to 2.16 Å, where Nb had 6 O at 1.84 to 2.16 Å. At a charge of +1, it has 6 O at 1.86 to 2.12 Å, where Nb had 6 O at 1.84 to 2.16 Å, and lies 0.4 Å off the site, and one O atom has moved 1.0 Å off its site, and two O have formed a bond of 1.49 Å.", "With self-interaction taken out, the study in r²SCAN traps a hole 0.50 eV from the valence-band top, at a charge of 0. Methods can differ by half an eV or more on such a carrier, even on one structure."]}, "run_times": {"this_property": ["Our DFT code, r²SCAN single point (24 atoms, 24 k-points): 15 s on 4 vCPUs (AMD EPYC).", "Our DFT code, HSE06 single point (24 atoms, 24 k-points): 84 s on 16 vCPUs (AMD EPYC).", "Our DFT code, HSE06 single point with band energies (24 atoms, 24 k-points, bands at 1 k-point): 95 s on 16 vCPUs (AMD EPYC).", "Our DFT code, r²SCAN single point with band energies (24 atoms, 64 k-points, bands at 4 k-points): 27 s on 4 vCPUs (AMD EPYC).", "Our DFT code, r²SCAN DFPT Γ-point phonons, permittivity and Born charges with their ground state (24 atoms, 24 k-points, further k-points of its own for the field's response): 3.2 min on 16 vCPUs (Intel Xeon).", "Our DFT code, r²SCAN DFPT Γ-point phonons with their ground state (24 atoms, 120 k-points): 7.3 min on 16 vCPUs (Intel Xeon).", "pydefect, finite-size charge corrections, 20 runs: 2 to 6 s each on 4 vCPUs (AMD EPYC), summing to 65 s.", "Its runs, timed or not, include those on the perfect crystal, and the semilocal search for the defect's structures."]}}